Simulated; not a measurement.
{"material": "amorphous Y₀.₆Mg₀.₄O₀.₇₉N₀.₃₄ on 4H-SiC", "family": "amorphous insulators on GaN and silicon carbide", "design": {"channel": "4H-SiC", "host": "Y", "guest": "Mg", "share": 0.4, "nitrogen": 0.3}, "what": "one cell of amorphous Y₀.₆Mg₀.₄O₀.₇₉N₀.₃₄", "formula": "Mg21Y32N18O42", "method": "Quenched from the melt with the learned potential PET-MAD, which also gave the vibrations, and relaxed with its cell in r²SCAN (our DFT code). The gap with vibrations is from one snapshot, so its difference from the gap at rest is noisy. A gap is at Γ. It passes over one filled level for every 20 anions, and up to as many empty ones that are spread over fewer than ten atoms. The optical permittivity is from r²SCAN in VASP.", "check_against_measurements": {"summary": "Barriers for holes were compared with 18 photoemission values from three groups, mostly of simple oxides on GaN. A change of insulator within one group's values was 0.63 eV off, against 1.03 eV for predicting no change, but among the metal oxides alone it was hardly better than predicting no change. Barriers for electrons failed the same check (1.6 eV off, no better than no change), and oxynitrides, the interface's own dipole and the other properties are unchecked.", "properties": {"barrier for holes": {"bar": "missed, with an error in a change of 0.63 eV, where 0.5 was allowed and predicting no change gives 1.03", "least_change_taken_as_resolved": "0.65 eV"}}, "failed": {"barrier for electrons": "an error in a change of 1.63 eV, against a bar of 0.50 and 1.60 for predicting no change"}}, "known_limit": "Against 12 measured cases on GaN and SiC, ten of this method's conduction edges were within about 0.8 eV, as often high as low. MgO's was about 3 eV too low, and that of an oxide of Al and Ti 1.5 eV too high. So a change in the barrier for electrons between insulators was no better than predicting none.", "caveats": ["By our own rule, a cell is partly crystallised if its cations' strongest Bragg peak is over half a perfect crystal's. Glassy ones have 0.15 to 0.4 of it, and some lie between.", "The hybrid's gaps of these glasses can miss those of real films by about 2 eV either way. Silica's is 9.9 eV against a measured 8.9 (Afanas'ev and Stesmans, 2000), and MgO's barriers on GaN are 2.3 eV for holes and 0.1 for electrons, against a measured 1.2 and 2.8 (Supardan and colleagues, 2019)."], "quench_ps": 13.8, "partly_crystallised": false, "density_g_cm3": 4.315, "optical_permittivity_zz": 4.308, "gap_ev": {"r2scan": 2.464, "hse06": 3.161, "dielectric_dependent_pbe0": 3.742, "dielectric_dependent_pbe0_with_vibrations": 3.495}, "cations": {"Mg": {"anions_around": 4.238, "median_bond_angstrom": 2.044}, "Y": {"anions_around": 5.688, "median_bond_angstrom": 2.323}}, "largest_force_left_ev_angstrom": 0.031, "structure_from_learned_potential": {"lattice_angstrom": [[11.87, 0.0, 0.0], [0.0, 11.87, 0.0], [0.0, 0.0, 11.87]], "sites_fractional": [["Mg", 0.841, 0.4768, 0.736], ["Y", 0.7601, 0.2503, 0.8725], ["N", 0.6779, 0.7585, 0.4817], ["O", 0.3554, 0.9475, 0.6523], ["O", 0.8454, 0.6028, 0.3053], ["Mg", 0.7046, 0.9011, 0.592], ["Mg", 0.0671, 0.9681, 0.1057], ["N", 0.5647, 0.5803, 0.9241], ["O", 0.669, 0.4305, 0.1387], ["O", 0.2172, 0.589, 0.5229], ["N", 0.7456, 0.1223, 0.0411], ["Y", 0.064, 0.5589, 0.6413], ["Y", 0.3953, 0.2625, 0.872], ["O", 0.2158, 0.5482, 0.7676], ["O", 0.0932, 0.6223, 0.0358], ["N", 0.6827, 0.081, 0.57], ["Y", 0.3725, 0.6083, 0.8752], ["Y", 0.4009, 0.8446, 0.06], ["O", 0.0407, 0.8738, 0.8408], ["Mg", 0.8613, 0.7373, 0.7534], ["O", 0.5743, 0.8607, 0.6914], ["O", 0.7877, 0.8037, 0.8942], ["Mg", 0.7038, 0.5175, 0.9985], ["Mg", 0.7988, 0.3387, 0.5479], ["Y", 0.9297, 0.4722, 0.3971], ["Y", 0.1917, 0.4386, 0.099], ["O", 0.4526, 0.8968, 0.2271], ["O", 0.8616, 0.9712, 0.3842], ["O", 0.9411, 0.63, 0.5083], ["O", 0.9797, 0.117, 0.6], ["O", 0.9178, 0.8976, 0.0747], ["Y", 0.0482, 0.1938, 0.7846], ["Y", 0.2789, 0.5343, 0.3506], ["O", 0.4202, 0.7941, 0.4742], ["N", 0.3546, 0.6662, 0.055], ["N", 0.4507, 0.6285, 0.6883], ["Mg", 0.7546, 0.6115, 0.5315], ["Mg", 0.8319, 0.0745, 0.6625], ["Y", 0.954, 0.4986, 0.9546], ["Y", 0.5731, 0.0689, 0.9802], ["O", 0.3461, 0.4393, 0.1987], ["N", 0.1899, 0.2611, 0.1429], ["N", 0.549, 0.5915, 0.2702], ["Y", 0.3494, 0.4784, 0.6279], ["Mg", 0.1948, 0.4022, 0.8418], ["O", 0.2394, 0.716, 0.2973], ["O", 0.0209, 0.0582, 0.2334], ["Mg", 0.7854, 0.1134, 0.4291], ["Mg", 0.5387, 0.7359, 0.5821], ["Y", 0.827, 0.7879, 0.3718], ["Y", 0.3108, 0.8982, 0.3677], ["O", 0.9362, 0.2941, 0.1466], ["Mg", 0.4686, 0.0157, 0.5472], ["N", 0.084, 0.5069, 0.2801], ["N", 0.965, 0.598, 0.7968], ["Y", 0.112, 0.7103, 0.8547], ["Y", 0.202, 0.9713, 0.8927], ["Mg", 0.2977, 0.1066, 0.6963], ["O", 0.8582, 0.8964, 0.6717], ["Mg", 0.0258, 0.9572, 0.3608], ["O", 0.2436, 0.2696, 0.7578], ["O", 0.7298, 0.4597, 0.456], ["O", 0.9602, 0.4023, 0.5949], ["Y", 0.8929, 0.9702, 0.9046], ["Y", 0.1029, 0.7214, 0.4335], ["N", 0.7192, 0.3511, 0.6946], ["N", 0.8769, 0.1305, 0.8124], ["O", 0.889, 0.2695, 0.4161], ["O", 0.2881, 0.7925, 0.8323], ["N", 0.7232, 0.8227, 0.2178], ["O", 0.1514, 0.0486, 0.7353], ["N", 0.0563, 0.3488, 0.9161], ["O", 0.7941, 0.4328, 0.8978], ["O", 0.0653, 0.0753, 0.9678], ["Y", 0.3, 0.7717, 0.6353], ["Y", 0.5186, 0.0867, 0.2647], ["N", 0.5271, 0.8918, 0.935], ["Y", 0.0476, 0.9332, 0.6371], ["Y", 0.7602, 0.2653, 0.1658], ["Y", 0.3441, 0.2337, 0.4425], ["O", 0.8248, 0.6114, 0.0738], ["O", 0.7405, 0.6196, 0.7], ["Y", 0.5841, 0.2237, 0.6603], ["Y", 0.0652, 0.2358, 0.2752], ["O", 0.207, 0.8811, 0.0688], ["O", 0.4738, 0.2642, 0.3009], ["O", 0.7048, 0.1327, 0.2862], ["O", 0.0029, 0.7922, 0.2917], ["O", 0.579, 0.1914, 0.844], ["O", 0.324, 0.4229, 0.9504], ["Y", 0.8136, 0.9958, 0.1962], ["Mg", 0.214, 0.7184, 0.1311], ["Mg", 0.4463, 0.9324, 0.7885], ["O", 0.4572, 0.1565, 0.0899], ["N", 0.3998, 0.0564, 0.3977], ["Y", 0.5585, 0.7687, 0.3234], ["N", 0.1422, 0.8976, 0.4699], ["Mg", 0.0525, 0.2277, 0.0373], ["O", 0.4643, 0.3753, 0.7397], ["Mg", 0.3612, 0.2685, 0.1708], ["Mg", 0.7948, 0.7791, 0.0612], ["Y", 0.556, 0.4277, 0.3647], ["Mg", 0.0198, 0.2512, 0.523], ["N", 0.3989, 0.4254, 0.4602], ["O", 0.3618, 0.0716, 0.8555], ["O", 0.4168, 0.1712, 0.6036], ["O", 0.1133, 0.7469, 0.6563], ["Mg", 0.7154, 0.5822, 0.2144], ["Y", 0.5987, 0.5004, 0.7519], ["O", 0.1573, 0.2537, 0.4367], ["Y", 0.9814, 0.6422, 0.1896], ["Y", 0.6184, 0.7611, 0.8443], ["Y", 0.4754, 0.5357, 0.1079]]}, "structure_after_r2scan": {"lattice_angstrom": [[12.067, -0.046, 0.011], [-0.046, 11.066, 0.132], [0.011, 0.132, 12.336]], "sites_fractional": [["Mg", 0.8188, 0.4931, 0.7675], ["Y", 0.7576, 0.2406, 0.8673], ["N", 0.6708, 0.7606, 0.4826], ["O", 0.3184, 0.94, 0.6652], ["O", 0.8355, 0.5891, 0.3028], ["Mg", 0.7042, 0.9191, 0.5771], ["Mg", 0.0675, 0.9657, 0.1189], ["N", 0.566, 0.5852, 0.9219], ["O", 0.6621, 0.4327, 0.13], ["O", 0.2096, 0.5734, 0.5288], ["N", 0.7659, 0.1132, 0.0351], ["Y", 0.0558, 0.5485, 0.6507], ["Y", 0.4243, 0.2482, 0.9093], ["O", 0.2212, 0.5651, 0.7708], ["O", 0.0915, 0.6113, 0.0463], ["N", 0.7194, 0.1314, 0.5624], ["Y", 0.3766, 0.6222, 0.8797], ["Y", 0.3861, 0.8472, 0.0566], ["O", 0.0306, 0.8742, 0.8351], ["Mg", 0.869, 0.7567, 0.7621], ["O", 0.56, 0.8967, 0.6691], ["O", 0.7794, 0.8248, 0.8965], ["Mg", 0.7039, 0.5235, 0.996], ["Mg", 0.7856, 0.3154, 0.5811], ["Y", 0.9122, 0.4634, 0.4129], ["Y", 0.2187, 0.4526, 0.0734], ["O", 0.4546, 0.898, 0.2126], ["O", 0.8604, 0.9707, 0.3843], ["O", 0.9306, 0.6317, 0.5144], ["O", 0.9945, 0.1137, 0.5801], ["O", 0.9233, 0.8858, 0.0819], ["Y", 0.0359, 0.2329, 0.7439], ["Y", 0.2576, 0.4954, 0.3593], ["O", 0.407, 0.7968, 0.4885], ["N", 0.3441, 0.6531, 0.0595], ["N", 0.4467, 0.6316, 0.6927], ["Mg", 0.751, 0.6128, 0.5545], ["Mg", 0.852, 0.0726, 0.6513], ["Y", 0.9612, 0.479, 0.9662], ["Y", 0.5944, 0.042, 0.9975], ["O", 0.3454, 0.4383, 0.2016], ["N", 0.1979, 0.2627, 0.128], ["N", 0.5555, 0.5919, 0.2728], ["Y", 0.3432, 0.4554, 0.6279], ["Mg", 0.2142, 0.3982, 0.8272], ["O", 0.2383, 0.6991, 0.3032], ["O", 0.0148, 0.0681, 0.2346], ["Mg", 0.8043, 0.1334, 0.4152], ["Mg", 0.5317, 0.7407, 0.5809], ["Y", 0.8249, 0.7775, 0.3789], ["Y", 0.3086, 0.8869, 0.3615], ["O", 0.9496, 0.3298, 0.1133], ["Mg", 0.438, 0.977, 0.5583], ["N", 0.0685, 0.4965, 0.3008], ["N", 0.9584, 0.5946, 0.8023], ["Y", 0.1091, 0.7032, 0.8573], ["Y", 0.1852, 0.9824, 0.8927], ["Mg", 0.287, 0.1323, 0.6976], ["O", 0.858, 0.8937, 0.6529], ["Mg", 0.0236, 0.9648, 0.3649], ["O", 0.2189, 0.3115, 0.6884], ["O", 0.7298, 0.4485, 0.4798], ["O", 0.9654, 0.3752, 0.5956], ["Y", 0.9018, 0.9875, 0.9196], ["Y", 0.0988, 0.7089, 0.4302], ["N", 0.7067, 0.3572, 0.7171], ["N", 0.8844, 0.137, 0.7974], ["O", 0.9211, 0.2655, 0.3871], ["O", 0.2804, 0.8049, 0.8551], ["N", 0.7226, 0.8199, 0.2187], ["O", 0.1403, 0.0736, 0.7432], ["N", 0.075, 0.3493, 0.8965], ["O", 0.7991, 0.4197, 0.9197], ["O", 0.0584, 0.0658, 0.9857], ["Y", 0.2886, 0.7494, 0.6342], ["Y", 0.5347, 0.0835, 0.2692], ["N", 0.5108, 0.8831, 0.9259], ["Y", 0.0627, 0.9377, 0.6359], ["Y", 0.7755, 0.2783, 0.1439], ["Y", 0.3573, 0.2186, 0.4418], ["O", 0.824, 0.611, 0.0748], ["O", 0.7289, 0.6364, 0.7145], ["Y", 0.5787, 0.2031, 0.6731], ["Y", 0.0679, 0.2699, 0.257], ["O", 0.2049, 0.8824, 0.0836], ["O", 0.4739, 0.2614, 0.2974], ["O", 0.7188, 0.1485, 0.2738], ["O", 0.9975, 0.7875, 0.2965], ["O", 0.5849, 0.1601, 0.8553], ["O", 0.3334, 0.4197, 0.9379], ["Y", 0.8283, 0.9948, 0.2004], ["Mg", 0.2096, 0.713, 0.1432], ["Mg", 0.4143, 0.9327, 0.7956], ["O", 0.472, 0.1626, 0.0786], ["N", 0.4238, 0.0368, 0.3995], ["Y", 0.562, 0.7763, 0.3223], ["N", 0.147, 0.898, 0.4623], ["Mg", 0.0687, 0.2314, 0.0226], ["O", 0.4584, 0.3504, 0.7503], ["Mg", 0.3598, 0.259, 0.1751], ["Mg", 0.7944, 0.7824, 0.057], ["Y", 0.5623, 0.4256, 0.3769], ["Mg", 0.0441, 0.2505, 0.4982], ["N", 0.4075, 0.417, 0.4673], ["O", 0.3412, 0.0913, 0.8514], ["O", 0.4182, 0.1542, 0.6033], ["O", 0.107, 0.7427, 0.6608], ["Mg", 0.7136, 0.5952, 0.2065], ["Y", 0.58, 0.499, 0.7563], ["O", 0.1812, 0.2743, 0.4071], ["Y", 0.974, 0.6299, 0.1945], ["Y", 0.6206, 0.7735, 0.8284], ["Y", 0.4811, 0.5334, 0.1201]]}, "run_times": ["r²SCAN and HSE06 on the channel's crystal in our DFT code (8 atoms): 8 s on 16 vCPUs (Intel Xeon).", "melt, quench and vibrations of the glass with PET-MAD, 6 runs (113 atoms): 2,577 to 2,895 s each on 4 vCPUs (AMD EPYC).", "r²SCAN relaxation of the glass in our DFT code, 6 runs (113 atoms): 179 to 1,314 s each on 16 vCPUs (AMD EPYC, Intel Xeon).", "levels of the glass in our DFT code, once with HSE06 and twice with dielectric-dependent PBE0, 6 runs (113 atoms): 265 to 490 s each on 16 vCPUs (AMD EPYC).", "melt and quench of the insulator on the channel with PET-MAD, 10 runs (285 atoms): 1,412 to 2,298 s each on 16 vCPUs (AMD EPYC).", "r²SCAN relaxation of the stack in our DFT code, 10 runs (381 atoms): 290 to 778 s each on 16 vCPUs (AMD EPYC, Intel Xeon)."]}